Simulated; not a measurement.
{"formula": "Sm2Ti2O5S2", "space_group": "I4/mmm", "property": "point defect", "of": {"defect": "Nb on Ti's site"}, "method": {"name": "HSE06 supercell at one k-point, with the atoms held where r²SCAN left them after a search in PBEsol, and corrected for its size", "program": "VASP 6.6.1, with our DFT code for the band gap and the permittivities, and pydefect 0.10.1 for the correction"}, "notes": ["Charges from +1 to −1 were calculated, in a supercell of 99 atoms whose images lie 11.4 Å apart. There, at one mean-value k-point, away from Γ, VASP relaxed ten defect structures with PBEsol, and then, with r²SCAN, the best at each charge that the defect held. A relaxation stops, often at its first step in the second functional, once it is predicted to gain under 4 meV more in the first or 8 meV in the second, and that gain is counted. One that runs out of steps may have up to 50 meV left. The size correction (after Kumagai and Oba) uses a static permittivity of 24 to 59 by axis.", "Only the nearest neighbours are listed, so longer bonds may be left out.", "The remaining notes are on the crystal's structure and ground state.", "Sm is calculated as trivalent, with its 4f electrons held in the core, so their moment and levels are left out. Its PAW file is pslibrary's, regenerated with an added f projector that was set by agreement with VASP.", "Sm's empty 4f level may really lie below the conduction band, and narrow the gap.", "The gap in r²SCAN is typically 20 to 30% too narrow, by our tests."], "caution": "Some of these results are doubtful; see the notes after them.", "values": {"host_band_gap_eV": 1.98, "stable_charges": [1, 0], "transition_levels": [{"charges": "+1/0", "above_valence_band_eV": null, "below_conduction_band_eV": null}]}, "structure": {"cell": {"a": 3.816, "c": 23.136}, "sites": [["Sm", "4e", 0, 0, 0.3344], ["Ti", "4e", 0, 0, 0.0776], ["O", "2a", 0, 0, 0], ["O", "8g", 0, 0.5, 0.0972], ["S", "4e", 0, 0, 0.2038]], "relaxed_in": "r²SCAN", "starting_structure": "a measured one from the Crystallography Open Database"}, "ground_state": {"method": "r²SCAN", "program": "our DFT code", "energy_above_hull_meV_per_atom": 0, "magnetic_order_without_4f_moments": "none"}, "notes_on_the_results": {"notes": ["VASP then ran HSE06 on two of the defect's structures and on the perfect cell, with the atoms held. Those are the states that were stable in r²SCAN or might become so, with any other spin that lay lowest in PBEsol but that neither of the two could hold, and the hybrid hasn't tested any other charge. The valence-band top is the perfect cell's highest level, moved by r²SCAN's step from its k-point to the true top, and the gap of 2.0 eV is HSE06's by our DFT code. The 4f electrons of Sm are held in the core, so any band edge, level or trapping that they would bring is left out.", "A carrier is widely spread in the hybrid. In so small a cell its exchange with itself and the size correction then make its level too deep, so that isn't settled.", "As the Fermi level rises through the gap, the defect's charge goes from +1 to 0. (+1/0) isn't settled, and came out 1.79 eV above the valence-band top and 0.18 eV below the conduction-band bottom. No negative state was found to be stable in the gap.", "Counting from the valence-band top, the study from r²SCAN's energies, in the same gap, has (+1/0) shallow, under 0.01 eV from the conduction-band bottom by a hydrogen-like model.", "At a charge of +1, it has 5 O at 1.84 to 1.98 Å, where Ti had 5 O at 1.80 to 1.96 Å. At a charge of 0, with one unpaired electron and 63% of the atoms' spin on one Nb and five Ti, it has 5 O at 1.85 to 1.99 Å, where Ti had 5 O at 1.80 to 1.96 Å.", "At a charge of 0 a carrier has a wide orbital, which in so small a cell gains up to 0.09 eV too much by exchange with itself, so it may be bound that much less.", "Where Nb has a partly filled d or f shell, its levels are less sure, since its structures and spins come from semilocal functionals, and a hybrid too can misplace such a shell. At a charge of −1 the extra electrons spread widely from each of the search's usual starting structures that settled in PBEsol, whose conduction band lies too low. So four distorted starting structures were relaxed again at a k-point where that band lies 0.45 eV higher. None gave a settled structure with those electrons localised in the gap. A DX centre isn't ruled out."], "on_the_method": {"known_error": "Twenty donors' levels were 0.13 eV from measured ones on average, but the eight deeper than 0.1 eV were 0.3 off and the worst 1.2."}}, "run_times": {"this_property": ["Our DFT code, r²SCAN single point (11 atoms, 49 k-points): 6 s on 4 vCPUs (AMD EPYC).", "Our DFT code, HSE06 single point with band energies (11 atoms, 147 k-points, bands at 1 k-point): 1.9 min on 16 vCPUs (AMD EPYC).", "Our DFT code, r²SCAN single point with band energies (11 atoms, 144 k-points, bands at 4 k-points): 11 s on 4 vCPUs (AMD EPYC).", "Our DFT code, r²SCAN DFPT Γ-point phonons, permittivity and Born charges with their ground state (11 atoms, 128 k-points, 512-point k-mesh for the field's response in a reduced basis, 1,536-point k-mesh for the sum of the electric susceptibility): 7.8 min on 16 vCPUs (AMD EPYC).", "pydefect, finite-size charge corrections, 13 runs: 2 to 4 s each on 4 vCPUs (Intel Xeon), summing to 32 s.", "Its runs, timed or not, include those on the perfect crystal, and the semilocal search for the defect's structures."]}}